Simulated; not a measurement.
{"formula": "Ba3CaAg2", "space_group": "C2/m", "property": "relaxed structure and formation energy", "method": {"name": "r²SCAN", "program": "dft", "known_error": "On alloys and other crystals with few anions or none in our tests, it missed measured formation enthalpies by 0.05 eV per atom and volumes by 1.5% on average. Its competing phases and elements may have used any of our builds. Put on one zero, their energies agreed within 0.13 meV per atom in nine of ten, but about one magnetic run in fifty ended in another state."}, "notes": ["A learned potential took the relaxation's first steps, and DFT finished it. No distortion of lower symmetry was looked for, except any that an order of spins or orbitals brings, so the crystal may be unstable against one.", "The hull is built from a list of measured and predicted phases of these elements, in the same method. Most of those were relaxed by a learned potential and then loosely by DFT, which in a few left the potential's cell as it was.", "In our tests the cohesive energies of 22 transition metals missed by 0.4 eV per atom on average, and a compound carries its elements' errors in proportion.", "The states at the Fermi level are averaged over about 0.1 eV.", "A label such as Ba1 counts that element's sites, in the structure's order.", "The formation energy is relative to bcc Ba, fcc Ca and fcc Ag.", "Our list of phases has no other structure of this formula, so none was compared.", "r²SCAN can give a metal moments that are too large, or that the real one lacks, and can choose the wrong order."], "caution": "Some of these results are doubtful; see the notes after them.", "values": {"formation_energy_eV_per_atom": -0.179, "energy_above_hull_meV_per_atom": 16, "cohesive_energy_eV_per_atom": 2.5, "band_gap_eV": 0.0, "states_at_fermi_level_per_eV_per_atom": 0.83, "unenhanced_sommerfeld_coefficient_mJ_per_K2_per_mol_of_atoms": 1.96, "density_g_per_cm3": 4.23, "volume_Å3_per_atom": 43.72, "magnetic_order": "ferromagnetic", "kind_of_order_is_decided_in_this_method": false, "net_moment_μB_per_formula_unit": 0.64, "dimensions_of_bonding": 3, "is_polar": false, "nearest_neighbours_Å": {"Ag–Ag": 2.91, "Ca–Ag": 3.21, "Ba–Ag": 3.36}, "neighbours": {"Ba1": "3 Ag (1 at 3.36 and 2 at 3.44 Å), 3 Ca (2 at 4.17 and 1 at 4.33 Å) and 3 Ba (1 at 4.32 and 2 at 4.36 Å)", "Ba2": "3 Ag (2 at 3.42 and 1 at 3.57 Å), 5 Ba at 4.20 to 4.47 Å and 2 Ca at 4.28 Å", "Ba3": "4 Ag (2 at 3.38, 1 at 3.51 and 1 at 3.65 Å), 2 Ca at 4.14 Å and 5 Ba (2 at 4.36, 1 at 4.43 and 2 at 4.47 Å)", "Ca": "4 Ag (2 at 3.21, 1 at 3.34 and 1 at 3.71 Å) and 7 Ba at 4.14 to 4.33 Å", "Ag1": "2 Ag at 2.91 Å (109° apart), 3 Ca (2 at 3.21 and 1 at 3.34 Å) and 4 Ba (1 at 3.36, 2 at 3.44 and 1 at 3.65 Å)", "Ag2": "2 Ag at 2.93 Å (107° apart), 6 Ba at 3.38 to 3.57 Å and 1 Ca at 3.71 Å"}, "lowest_mixture_of_other_formulas": [{"formula": "Ba2Ca3Ag4", "space_group": "P2_1/c", "share_of_atoms": 0.5, "formation_energy_eV_per_atom": -0.272, "structure_is_from": "Alexandria"}, {"formula": "Ba", "share_of_atoms": 0.278}, {"formula": "BaAg", "space_group": "Pnma", "share_of_atoms": 0.222, "formation_energy_eV_per_atom": -0.267, "structure_is_from": "the Materials Project"}], "energy_above_that_mixture_meV_per_atom": 16}, "structure": {"cell": {"a": 19.661, "b": 4.727, "c": 13.439, "beta": 122.85}, "sites": [["Ba", "4i", 0.085, 0, 0.4285], ["Ba", "4i", 0.0849, 0, 0.9511], ["Ba", "4i", 0.3398, 0, 0.2554], ["Ca", "4i", 0.3303, 0, 0.7375], ["Ag", "4i", 0.2635, 0, 0.4501], ["Ag", "4i", 0.2666, 0, 0.9519]], "relaxed_in": "r²SCAN", "before_relaxation": {"source": "a calculated one from the Alexandria database", "space_group": "C2/m", "cell": {"a": 19.557, "b": 4.76, "c": 13.352, "beta": 122.31}, "sites": [["Ba", "4i", 0.0829, 0, 0.4231], ["Ba", "4i", 0.0866, 0, 0.9552], ["Ba", "4i", 0.3433, 0, 0.2584], ["Ca", "4i", 0.3283, 0, 0.7371], ["Ag", "4i", 0.2664, 0, 0.4502], ["Ag", "4i", 0.2662, 0, 0.9479]]}}, "notes_on_the_results": {"notes": ["A rougher run with slight opposed spins ended close enough in energy to parallel spins that those may not be the lowest, so the kind of order isn't decided."]}, "run_times": {"relaxation_and_ground_state": ["The learned potential PET-MAD, first guess at the structure, which DFT may not use (12 atoms): 10 s on 4 vCPUs (Intel Xeon).", "r²SCAN single point, 2 runs (12 atoms): 17 s (81 k-points, light settings) and 66 s (24 k-points, spin-polarised) on 4 vCPUs (AMD EPYC).", "r²SCAN single point, 9 runs (spin-polarised, light settings): from 18 s (12 atoms, 81 k-points) to 3.5 min (24 atoms, 48 k-points) on 16 vCPUs (AMD EPYC), summing to 12 min.", "r²SCAN relaxation, 4 runs (12 atoms): from 21 s (81 k-points, 6 steps) to 91 s (192 k-points, spin-polarised, 2 steps) on 16 vCPUs, summing to 3.6 min.", "r²SCAN single point with band energies (12 atoms, 192 k-points, bands at 131 k-points, spin-polarised): 1.8 min on 16 vCPUs (AMD EPYC).", "Together these used 4.7 vCPU-hours."]}}